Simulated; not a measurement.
{"material": "I4/mcm Fe₂B(101) on Fm-3m Ag(111)", "family": "joints between two conductors", "design": {"substrate": "Ag", "film": "Fe2B", "fit": 1}, "method": "One abrupt interface between two stoichiometric slabs in vacuum, at 0 K, with the film strained to the substrate. Indices are on the axes of each space group's standard setting. Each crystal was relaxed beforehand in r²SCAN+rVV10 in VASP. The learned potential PET-MAD ranked its faces and endings, and with D3 chose the arrangement, and but for magnetic metals and some other magnets set the film's thinning and inner displacements and each slab's far face, which DFT holds as they are. r²SCAN+rVV10 in our DFT code (PAW, 480 eV, dipole correction) relaxed up to 6 Å on each side of the interface, and the same atoms of each slab alone, for up to three pairs of endings. The values are those of the pair with the highest work of separation less the cost of its two cuts, which is the potential's less what the bare slabs gain in DFT.", "check_against_measurements": {"summary": "The works were compared with published values for 30 pairs. The 6 pairs of solid elements, whose values rest on estimated surface energies, were 0.27 J/m² off (root mean square), but the 24 of a metal on a carbide, nitride or boride, mostly measured as liquid drops and then raised by 28% (the median by which the solid metals' calculated surface energies exceed their liquids' measured surface tensions), were 1.3 J/m² too high on average, and their differences hardly beat predicting none (1.15 against 1.26 J/m²). The work functions of 41 faces, nearly all of elements, were 0.31 eV off, and 0.11 eV too low on average. Works between other compounds, and the distance, are unchecked. About a fifth of the library was added after this comparison: most of its magnets, ordered alloys and semimetals, every crystal of over 24 atoms, and those with Pr, Nd or a noble gas.", "properties": {"work of separation": {"bar": "missed, with an error in a change of 1.18 J/m², against a bar of 0.45 and 1.44 for predicting no change", "least_change_taken_as_resolved": "1.45 J/m²"}, "contact potential": {"bar": "missed, with an error in a change of 0.41 eV, against a bar of 0.30 and 0.82 for predicting no change", "least_change_taken_as_resolved": "0.45 eV"}}}, "warnings": ["Nothing tests how far the two crystals would react in time, or whether this interface could be grown. Other faces, endings or oxygen contents can give very different values."], "substrate": {"formula": "Ag", "space_group": "Fm-3m", "lattice_lengths_A": [4.083, 4.083, 4.083], "face": "(111)", "cells_in_the_ending": 1, "outer_planes_before_relaxing": "Ag, Ag at 2.4 Å", "bare_work_function_eV": 4.47}, "film": {"formula": "Fe2B", "space_group": "I4/mcm", "lattice_lengths_A": [5.081, 5.081, 4.226], "face": "(101)", "cells_in_the_ending": 1, "outer_planes_before_relaxing": "FeB, Fe at 0.5 Å, FeB at 1.8 Å, Fe at 2.2 Å", "on_the_relaxed_bare_face": "each element's outermost atom lies at a depth of 0.0 Å for Fe and 0.4 Å for B", "note": "The lattice lengths are the unstrained crystal's, and the bare levels the strained film's.", "bare_work_function_eV": 4.21}, "fit": "3 cells of Fe₂B(101) on 7 of Ag(111), with [010] along [1-21], in 50.5 Å² and 98 atoms; the film is strained by +1.9% and −1.6% in the plane and −0.2% along its normal", "values": {"work_of_separation_J_per_m2": 2.52, "shortest_distance_across_A": 2.39, "contact_potential_eV": -0.26}, "standard_errors": {}, "definitions": {"work_of_separation_J_per_m2": "The energy to part the interface into two relaxed slabs, with the film still strained.", "shortest_distance_across_A": "The shortest distance between an atom of the substrate and one of the film.", "contact_potential_eV": "The film's work function less the substrate's, on the bare faces that join."}, "search": ["the learned potential PET-MAD, with D3's dispersion, relaxed 32 placings, and has a work of separation of 2.88 J/m² for this one", "Fe₂B ends, before relaxing and in one cell of its face, in FeB, Fe at 0.5 Å, FeB at 1.8 Å, Fe at 2.2 Å", "the potential has no spin, and was given Cr in place of Fe", "in the search, ferromagnetic Fe₂B kept its bulk's structure throughout"], "other_endings": [], "bonding": "shortest distance across 2.39 Å (B–Ag, the film's atom first); contacts within 1.17 times their covalent radii and 0.7 Å of both atoms' shortest: B–Ag 4.0 per nm² at 2.39–2.46 Å, Fe–Ag 35.6 per nm² at 2.57–3.18 Å", "structure": {"cell_A": [[0.0, 5.0, 0.0], [-10.104, -2.5, 0.0], [0.0, 0.0, 35.84]], "symbols": "Ag Ag Ag Ag Ag Ag Ag Ag Ag Ag Ag Ag Ag Ag Ag Ag Ag Ag Ag Ag Ag Ag Ag Ag Ag Ag Ag Ag Ag Ag Ag Ag Ag Ag Ag Fe B Fe Fe B Fe Fe B Fe Fe B Fe Fe B Fe Fe B Fe Fe B Fe Fe B Fe Fe B Fe Fe B Fe Fe B Fe Fe B Fe Fe B Fe Fe B Fe Fe B Fe Fe B Fe Fe B Fe Fe B Fe Fe B Fe Fe B Fe Fe B Fe", "substrate_atoms": 35, "positions_from_the_learned_potential_A": [[-8.66, 1.67, 7.05], [-8.66, -0.0, 9.4], [-7.22, 0.83, 11.75], [-8.65, 1.67, 14.08], [-8.57, 0.06, 16.49], [-5.77, 1.67, 7.05], [-5.77, -0.0, 9.4], [-4.33, 0.83, 11.75], [-5.77, 1.67, 14.19], [-5.68, -0.14, 16.4], [-7.22, -0.83, 7.05], [-7.22, 2.5, 9.4], [-5.77, 3.33, 11.75], [-7.23, -0.83, 14.08], [-7.33, 2.58, 16.49], [-2.89, 1.67, 7.05], [-2.89, -0.0, 9.4], [-1.44, 0.83, 11.75], [-2.9, 1.69, 14.12], [-2.86, 0.02, 16.34], [-4.33, -0.83, 7.05], [-4.33, 2.5, 9.4], [-2.89, 3.33, 11.75], [-4.33, -0.86, 14.07], [-4.43, 2.36, 16.7], [-10.1, -0.83, 7.05], [-10.1, 2.5, 9.4], [-8.66, -1.67, 11.75], [-0.0, 1.68, 14.15], [-0.07, 4.89, 16.35], [-1.44, 4.17, 7.05], [-1.44, 2.5, 9.4], [0.0, 3.33, 11.75], [-1.45, 4.14, 14.05], [-1.43, 2.44, 16.55], [-3.89, 1.2, 28.79], [-2.54, 2.86, 28.53], [-4.55, 3.7, 28.26], [-5.88, 2.03, 27.17], [-1.16, 2.86, 26.9], [-3.18, 2.03, 26.63], [-4.51, 3.7, 25.55], [-6.52, 2.86, 25.28], [-1.8, 3.7, 25.01], [-3.13, 2.03, 23.93], [-5.14, 2.86, 23.66], [-3.79, -0.47, 23.39], [-1.75, 3.7, 22.31], [-3.77, 2.86, 22.04], [-5.78, -1.3, 21.77], [-3.74, -0.47, 20.69], [-2.39, 2.86, 20.42], [-4.4, 2.03, 20.15], [-5.73, -1.3, 19.07], [-1.01, 2.86, 18.8], [-3.03, 3.7, 18.53], [-7.26, -1.3, 28.79], [-5.91, 0.36, 28.53], [-7.92, 1.2, 28.26], [-9.25, -0.47, 27.17], [-4.53, 0.36, 26.9], [-6.54, -0.47, 26.63], [-7.87, 1.2, 25.55], [-9.89, 0.36, 25.28], [-5.17, 1.2, 25.01], [-6.5, -0.47, 23.93], [-8.51, 0.36, 23.66], [-7.16, 2.03, 23.39], [-5.12, 1.2, 22.31], [-7.13, 0.36, 22.04], [-9.15, 1.2, 21.77], [-7.11, 2.03, 20.69], [-5.76, 0.36, 20.42], [-7.77, -0.47, 20.15], [-9.1, 1.2, 19.07], [-4.38, 0.36, 18.8], [-6.39, 1.2, 18.53], [-0.52, 3.7, 28.79], [-9.28, -2.14, 28.53], [-1.19, 1.2, 28.26], [-2.52, -0.47, 27.17], [-7.9, 2.86, 26.9], [-9.91, 2.03, 26.63], [-1.14, 1.2, 25.55], [-3.15, 0.36, 25.28], [-8.54, -1.3, 25.01], [-9.87, 2.03, 23.93], [-1.78, 0.36, 23.66], [-0.42, 2.03, 23.39], [-8.49, -1.3, 22.31], [-0.4, 0.36, 22.04], [-2.41, 1.2, 21.77], [-0.37, 2.03, 20.69], [-9.13, -2.14, 20.42], [-1.04, 4.53, 20.15], [-2.37, 1.2, 19.07], [-7.75, 2.86, 18.8], [-9.76, -1.3, 18.53]], "relaxed_positions_A": [[-8.66, 1.67, 7.05], [-8.66, -0.0, 9.4], [-7.22, 0.83, 11.75], [-8.64, 1.68, 14.09], [-8.59, 0.05, 16.48], [-5.77, 1.67, 7.05], [-5.77, -0.0, 9.4], [-4.33, 0.83, 11.75], [-5.77, 1.68, 14.2], [-5.7, -0.13, 16.41], [-7.22, -0.83, 7.05], [-7.22, 2.5, 9.4], [-5.77, 3.33, 11.75], [-7.22, -0.83, 14.1], [-7.33, 2.57, 16.53], [-2.89, 1.67, 7.05], [-2.89, -0.0, 9.4], [-1.44, 0.83, 11.75], [-2.9, 1.7, 14.14], [-2.86, 0.0, 16.33], [-4.33, -0.83, 7.05], [-4.33, 2.5, 9.4], [-2.89, 3.33, 11.75], [-4.33, -0.85, 14.09], [-4.41, 2.35, 16.76], [-10.1, -0.83, 7.05], [-10.1, 2.5, 9.4], [-8.66, -1.67, 11.75], [-0.01, 1.68, 14.15], [-0.06, 4.92, 16.38], [-1.44, 4.17, 7.05], [-1.44, 2.5, 9.4], [0.0, 3.33, 11.75], [-1.44, 4.15, 14.06], [-1.44, 2.47, 16.59], [-3.89, 1.19, 28.76], [-2.53, 2.85, 28.49], [-4.55, 3.69, 28.22], [-5.88, 2.02, 27.14], [-1.16, 2.85, 26.87], [-3.17, 2.02, 26.6], [-4.5, 3.69, 25.52], [-6.52, 2.85, 25.25], [-1.79, 3.69, 24.98], [-3.12, 2.02, 23.9], [-5.14, 2.85, 23.63], [-3.78, -0.47, 23.36], [-1.76, 3.67, 22.27], [-3.81, 2.84, 22.04], [-5.78, -1.3, 21.72], [-3.71, -0.5, 20.69], [-2.32, 2.83, 20.35], [-4.38, 2.05, 20.07], [-5.76, -1.31, 18.93], [-1.07, 2.85, 18.93], [-3.04, 3.74, 18.56], [-7.26, -1.31, 28.76], [-5.9, 0.35, 28.49], [-7.92, 1.19, 28.22], [-9.25, -0.48, 27.14], [-4.53, 0.35, 26.87], [-6.54, -0.48, 26.6], [-7.87, 1.19, 25.52], [-9.88, 0.35, 25.25], [-5.16, 1.19, 24.98], [-6.49, -0.48, 23.9], [-8.51, 0.35, 23.63], [-7.15, 2.03, 23.36], [-5.13, 1.17, 22.26], [-7.18, 0.34, 22.05], [-9.15, 1.2, 21.72], [-7.07, 1.99, 20.7], [-5.68, 0.33, 20.34], [-7.75, -0.43, 20.09], [-9.12, 1.24, 18.91], [-4.45, 0.33, 18.88], [-6.47, 1.18, 18.56], [-0.52, 3.69, 28.76], [-9.27, -2.15, 28.49], [-1.18, 1.19, 28.22], [-2.51, -0.48, 27.14], [-7.89, 2.85, 26.87], [-9.91, 2.02, 26.6], [-1.13, 1.19, 25.52], [-3.15, 0.35, 25.25], [-8.53, -1.31, 24.98], [-9.86, 2.02, 23.9], [-1.77, 0.35, 23.63], [-0.41, 2.04, 23.36], [-8.5, -1.33, 22.27], [-0.44, 0.35, 22.05], [-2.42, 1.2, 21.71], [-0.33, 2.0, 20.69], [-9.05, -2.16, 20.34], [-1.01, 4.57, 20.09], [-2.39, 1.2, 18.92], [-7.8, 2.85, 18.93], [-9.78, -1.24, 18.55]], "largest_force_eV_per_A": 0.071}, "run_times": ["structure search with the learned potential PET-MAD and D3 (98 atoms): 88 s on 16 vCPUs (AMD EPYC).", "r²SCAN+rVV10 relaxation of a slab in our DFT code, 3 runs (35 to 98 atoms): 87 to 2,357 s each on 16 vCPUs (Intel Xeon).", "r²SCAN+rVV10 single point of a slab in our DFT code (98 atoms): 385 s on 60 vCPUs (Intel Xeon).", "r²SCAN+rVV10 single point of a slab in our DFT code, 2 runs (35 to 63 atoms): 46 to 226 s each on 16 vCPUs (AMD EPYC, Intel Xeon)."]}